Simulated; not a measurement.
{"series": "Atoms on a site of Zr, beside a vacancy on a site of S, in monolayer ZrS₂", "what_changes": "what is put in", "about": "These values are gathered from the members' own records, and the series may have further members that aren't given here. A pair of members is compared in the methods that have both. The methods disagree on it if two put it in opposite orders, each by more than any stated margin, and it's otherwise too close to tell if one is within that margin. Signs are counted likewise. A percentage is null where the mean size is within the margin. Agreement between methods doesn't show that they're right.", "quantities": [{"quantity": "the neutral defect's formation energy, with every element from its own phase, in eV", "methods_and_checks": ["Plane-wave DFT, of single defects or pairs in free-standing monolayers, in cells of 72 to 252 sites at Γ, with no spin–orbit coupling. Each charge's lowest shape and spin was searched for, and charged cells are corrected to a lone defect. HSE06, r²SCAN+rVV10 and rev-vdW-DF2 are relaxed on their own lattices. The screened hybrid, whose exact exchange follows the sheet's screening, is a single point on HSE06's structure. X_Y is X on a site of Y, v a vacancy, ad an adatom and i an interstitial. The levels missed their lab check, by about 15% of the gap against 12 that were measured on substrates, and ordered those no better than chance. HSE06's type of doping was right in 24 of 26 cases. No formation energy was checked against a measurement."], "members": [{"member": "v_Zr–v_S", "note": "The defect bends or strains the whole cell, so its energies depend on the cell's size, and a substrate would change them.", "HSE06": 8.1, "r²SCAN+rVV10": 8.33, "rev-vdW-DF2": 7.57}, {"member": "Ti_Zr–v_S", "note": "A carrier spreads over the cell, so this value depends on the cell's size. In r²SCAN+rVV10 it moves by +0.14 eV from Γ to the zone's boundary.", "HSE06": 3.74, "r²SCAN+rVV10": 3.93, "rev-vdW-DF2": 3.36}, {"member": "V_Zr–v_S", "note": "Its reservoir is a metal that HSE06 suits poorly.", "HSE06": 3.83, "r²SCAN+rVV10": 4.66, "rev-vdW-DF2": 4.65}, {"member": "Cr_Zr–v_S", "note": "Its reservoir is a metal that HSE06 suits poorly.", "HSE06": 4.77, "r²SCAN+rVV10": 5.26, "rev-vdW-DF2": 5.3}, {"member": "Nb_Zr–v_S", "note": "The defect overlaps its images, so this value depends on the cell's size. In r²SCAN+rVV10 it moves by +0.12 eV from Γ to the zone's boundary.", "HSE06": 5.0, "r²SCAN+rVV10": 5.22, "rev-vdW-DF2": 4.74}, {"member": "Mo_Zr–v_S", "note": "The defect overlaps its images, so this value depends on the cell's size. In r²SCAN+rVV10 it moves by +0.16 eV from Γ to the zone's boundary. In r²SCAN+rVV10 a carrier spreads over the cell, unlike in HSE06.", "HSE06": 6.25, "r²SCAN+rVV10": 6.48, "rev-vdW-DF2": 5.99}, {"member": "Ta_Zr–v_S", "note": "The defect overlaps its images, so this value depends on the cell's size. In r²SCAN+rVV10 it moves by +0.18 eV from Γ to the zone's boundary. In rev-vdW-DF2 a carrier spreads over the cell, unlike in HSE06.", "HSE06": 5.34, "r²SCAN+rVV10": 5.48, "rev-vdW-DF2": 4.71}, {"member": "W_Zr–v_S", "note": "The defect overlaps its images, so this value depends on the cell's size. In r²SCAN+rVV10 it moves by +0.13 eV from Γ to the zone's boundary.", "HSE06": 7.04, "r²SCAN+rVV10": 7.23, "rev-vdW-DF2": 6.48}, {"member": "Re_Zr–v_S", "note": "Its reservoir is a metal that HSE06 suits poorly.", "HSE06": 7.17, "r²SCAN+rVV10": 7.55, "rev-vdW-DF2": 6.87}], "agreement": {"margin": 0.1, "all methods": {"on_each_member's_sign": {"agree": 9, "disagree": 0}, "on_each_pair's_order": {"agree": 30, "disagree": 2, "too_close_to_tell": 4}}, "r²SCAN+rVV10 against HSE06": {"on_each_member's_sign": {"agree": 9, "disagree": 0}, "on_each_pair's_order": {"agree": 34, "disagree": 0, "too_close_to_tell": 2}, "mean_difference": 0.322, "mean_absolute_difference_as_percent_of_the_mean_size": 5.7, "mean_absolute_difference_in_changes_between_members_as_percent_of_their_mean_size": 12.2}, "rev-vdW-DF2 against HSE06": {"on_each_member's_sign": {"agree": 9, "disagree": 0}, "on_each_pair's_order": {"agree": 30, "disagree": 2, "too_close_to_tell": 4}, "mean_difference": -0.174, "mean_absolute_difference_as_percent_of_the_mean_size": 8.3, "mean_absolute_difference_in_changes_between_members_as_percent_of_their_mean_size": 29.3}}}, {"quantity": "the (+1/0) level, in eV above the middle of each method's own gap", "methods_and_checks": ["Plane-wave DFT, of single defects or pairs in free-standing monolayers, in cells of 72 to 252 sites at Γ, with no spin–orbit coupling. Each charge's lowest shape and spin was searched for, and charged cells are corrected to a lone defect. HSE06, r²SCAN+rVV10 and rev-vdW-DF2 are relaxed on their own lattices. The screened hybrid, whose exact exchange follows the sheet's screening, is a single point on HSE06's structure. X_Y is X on a site of Y, v a vacancy, ad an adatom and i an interstitial. The levels missed their lab check, by about 15% of the gap against 12 that were measured on substrates, and ordered those no better than chance. HSE06's type of doping was right in 24 of 26 cases. No formation energy was checked against a measurement."], "members": [{"member": "v_Zr–v_S", "note": "HSE06's gap is 2.05 eV. In HSE06 the charge +1 is never the lowest (negative U).", "HSE06": -0.77, "screened hybrid": -0.81, "r²SCAN+rVV10": -0.79, "rev-vdW-DF2": -0.76}, {"member": "Ti_Zr–v_S", "note": "HSE06's gap is 2.05 eV. A carrier spreads over the cell, so this is a shallow, band-like level whose depth is mostly set by the cell's size, above all in the screened hybrid. In r²SCAN+rVV10 it moves by +0.05 eV from Γ to the zone's boundary.", "HSE06": 0.8, "screened hybrid": 0.79, "r²SCAN+rVV10": 0.58, "rev-vdW-DF2": 0.38}, {"member": "V_Zr–v_S", "note": "HSE06's gap is 2.05 eV.", "HSE06": 0.29, "screened hybrid": 0.22, "r²SCAN+rVV10": 0.22, "rev-vdW-DF2": 0.18}, {"member": "Cr_Zr–v_S", "note": "HSE06's gap is 2.05 eV.", "HSE06": 0.23, "screened hybrid": 0.3, "r²SCAN+rVV10": 0.36, "rev-vdW-DF2": 0.32}, {"member": "Nb_Zr–v_S", "note": "HSE06's gap is 2.05 eV.", "HSE06": 0.55, "screened hybrid": 0.51, "r²SCAN+rVV10": 0.45, "rev-vdW-DF2": 0.34}, {"member": "Mo_Zr–v_S", "note": "HSE06's gap is 2.05 eV. In r²SCAN+rVV10 and r²SCAN+rVV10 with spin–orbit coupling a carrier spreads over the cell, unlike in HSE06.", "HSE06": 0.74, "screened hybrid": 0.72, "r²SCAN+rVV10": 0.56, "rev-vdW-DF2": 0.28}, {"member": "Ta_Zr–v_S", "note": "HSE06's gap is 2.05 eV. In rev-vdW-DF2 a carrier spreads over the cell, unlike in HSE06.", "HSE06": 0.67, "screened hybrid": 0.65, "r²SCAN+rVV10": 0.53, "rev-vdW-DF2": 0.38}, {"member": "W_Zr–v_S", "note": "HSE06's gap is 2.05 eV.", "HSE06": 0.65, "screened hybrid": 0.62, "r²SCAN+rVV10": 0.52, "rev-vdW-DF2": 0.28}, {"member": "Re_Zr–v_S", "note": "HSE06's gap is 2.05 eV.", "HSE06": 0.27, "screened hybrid": 0.24, "r²SCAN+rVV10": 0.2, "rev-vdW-DF2": 0.02}], "agreement": {"margin": 0.1, "all methods": {"on_each_member's_sign": {"agree": 8, "disagree": 0, "too_close_to_tell": 1}, "on_each_pair's_order": {"agree": 16, "disagree": 0, "too_close_to_tell": 20}}, "screened hybrid against HSE06": {"on_each_member's_sign": {"agree": 9, "disagree": 0}, "on_each_pair's_order": {"agree": 28, "disagree": 0, "too_close_to_tell": 8}, "mean_difference": -0.0211, "mean_absolute_difference_as_percent_of_the_mean_size": 6.6, "mean_absolute_difference_in_changes_between_members_as_percent_of_their_mean_size": 7.8}, "r²SCAN+rVV10 against HSE06": {"on_each_member's_sign": {"agree": 9, "disagree": 0}, "on_each_pair's_order": {"agree": 24, "disagree": 0, "too_close_to_tell": 12}, "mean_difference": -0.0889, "mean_absolute_difference_as_percent_of_the_mean_size": 21.3, "mean_absolute_difference_in_changes_between_members_as_percent_of_their_mean_size": 23.2}, "rev-vdW-DF2 against HSE06": {"on_each_member's_sign": {"agree": 8, "disagree": 0, "too_close_to_tell": 1}, "on_each_pair's_order": {"agree": 16, "disagree": 0, "too_close_to_tell": 20}, "mean_difference": -0.223, "mean_absolute_difference_as_percent_of_the_mean_size": 44.5, "mean_absolute_difference_in_changes_between_members_as_percent_of_their_mean_size": 45.6}}}, {"quantity": "the (0/-1) level, in eV above the middle of each method's own gap", "methods_and_checks": ["Plane-wave DFT, of single defects or pairs in free-standing monolayers, in cells of 72 to 252 sites at Γ, with no spin–orbit coupling. Each charge's lowest shape and spin was searched for, and charged cells are corrected to a lone defect. HSE06, r²SCAN+rVV10 and rev-vdW-DF2 are relaxed on their own lattices. The screened hybrid, whose exact exchange follows the sheet's screening, is a single point on HSE06's structure. X_Y is X on a site of Y, v a vacancy, ad an adatom and i an interstitial. The levels missed their lab check, by about 15% of the gap against 12 that were measured on substrates, and ordered those no better than chance. HSE06's type of doping was right in 24 of 26 cases. No formation energy was checked against a measurement."], "members": [{"member": "v_Zr–v_S", "note": "HSE06's gap is 2.05 eV. In HSE06 the charge -1 is never the lowest (negative U).", "HSE06": 1.07, "screened hybrid": 0.92, "r²SCAN+rVV10": 0.84, "rev-vdW-DF2": 0.8}, {"member": "Ti_Zr–v_S", "note": "No such level was found in or near the gap."}, {"member": "V_Zr–v_S", "note": "No such level was found in or near the gap."}, {"member": "Cr_Zr–v_S", "note": "No such level was found in or near the gap."}, {"member": "Nb_Zr–v_S", "note": "No such level was found in or near the gap."}, {"member": "Mo_Zr–v_S", "note": "HSE06's gap is 2.05 eV. In r²SCAN+rVV10 and r²SCAN+rVV10 with spin–orbit coupling a carrier spreads over the cell, unlike in HSE06.", "HSE06": 1.0, "screened hybrid": 0.98, "r²SCAN+rVV10": 0.93, "rev-vdW-DF2": 0.64}, {"member": "Ta_Zr–v_S", "note": "HSE06's gap is 2.05 eV. At the charge -1 the carrier is lower when spread over the cell in HSE06, where a higher state that holds it is counted.", "HSE06": 1.27, "screened hybrid": 1.26}, {"member": "W_Zr–v_S", "note": "HSE06's gap is 2.05 eV.", "HSE06": 0.96, "screened hybrid": 0.92, "r²SCAN+rVV10": 0.87, "rev-vdW-DF2": 0.64}, {"member": "Re_Zr–v_S", "note": "HSE06's gap is 2.05 eV.", "HSE06": 0.73, "screened hybrid": 0.7, "r²SCAN+rVV10": 0.63, "rev-vdW-DF2": 0.39}], "agreement": {"margin": 0.1, "all methods": {"on_each_member's_sign": {"agree": 5, "disagree": 0}, "on_each_pair's_order": {"agree": 7, "disagree": 0, "too_close_to_tell": 3}}, "screened hybrid against HSE06": {"on_each_member's_sign": {"agree": 5, "disagree": 0}, "on_each_pair's_order": {"agree": 7, "disagree": 0, "too_close_to_tell": 3}, "mean_difference": -0.05, "mean_absolute_difference_as_percent_of_the_mean_size": 5.0, "mean_absolute_difference_in_changes_between_members_as_percent_of_their_mean_size": 25.2}, "r²SCAN+rVV10 against HSE06": {"on_each_member's_sign": {"agree": 4, "disagree": 0}, "on_each_pair's_order": {"agree": 3, "disagree": 0, "too_close_to_tell": 3}, "mean_difference": -0.122, "mean_absolute_difference_as_percent_of_the_mean_size": 13.0, "mean_absolute_difference_in_changes_between_members_as_percent_of_their_mean_size": 46.2}, "rev-vdW-DF2 against HSE06": {"on_each_member's_sign": {"agree": 4, "disagree": 0}, "on_each_pair's_order": {"agree": 4, "disagree": 0, "too_close_to_tell": 2}, "mean_difference": -0.323, "mean_absolute_difference_as_percent_of_the_mean_size": 34.3, "mean_absolute_difference_in_changes_between_members_as_percent_of_their_mean_size": 27.4}}}]}